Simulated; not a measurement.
{"formula": "Ni2Pd5", "space_group": "I4/mmm", "property": "magnetic moments under pressure", "method": {"name": "r²SCAN, from cells of slightly less and more volume with the shape and atoms relaxed, at 0 K", "program": "dft", "known_error": "In our tests of r²SCAN on three strongly magnetic metals, the net moment's fall with pressure was within 12% of the measured one in two of them, but three times too small in YFe₂, and in 29 crystals whose d ln m/d ln V was 1 or more, another meta-GGA found no magnetic order in half, and typically differed by a factor of two in the rest."}, "notes": ["The remaining notes are on the crystal's structure and ground state.", "r²SCAN can give a metal moments that are too large, or that the real one lacks, and can choose the wrong order."], "structure": {"cell": {"a": 2.728, "c": 25.859}, "sites": [["Ni", "4e", 0, 0, 0.2774], ["Pd", "2a", 0, 0, 0], ["Pd", "4e", 0, 0, 0.1554], ["Pd", "4e", 0, 0, 0.4228]], "relaxed_in": "r²SCAN", "starting_structure": "a calculated one from the Alexandria database"}, "values": {"log_moment_slope_with_log_volume": 0.6, "hydrostatic_bulk_modulus_GPa": 189}, "ground_state": {"method": "r²SCAN", "program": "dft", "energy_above_hull_meV_per_atom": 27, "magnetic_order": "ferromagnetic"}, "notes_on_the_results": {"notes": ["With 2% less and more volume (steps of 0.02 in ln V), and the shape and atoms relaxed, in the same magnetic order, the pressure changes by +3.99 and −3.58 GPa, which is a bulk modulus of 189 GPa. Each 1% of volume changes a by 0.34% and c by 0.32%.", "The integral of the spin density's size, which is 0.53 μB per atom, changes by −1.25% when squeezed and by +1.16% when stretched, so d ln m/d ln V is 0.60. The net moment changes by −0.033 and +0.029 μB per formula unit.", "The remaining notes are on the crystal's structure and ground state.", "Another structure of this formula, one from our own calculations in space group I4/mmm too but with its atoms arranged differently, lies 25 meV per atom below the crystal."]}, "run_times": {"this_property": ["r²SCAN relaxation in a fixed cell, 5 runs (7 atoms, 900 k-points, spin-polarised): from 13 s (1 step) to 20 s (3 steps) on 16 vCPUs (AMD EPYC), summing to 85 s."]}}